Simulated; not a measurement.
{"formula": "Rb2MnZrS4", "space_group": "Fddd", "property": "Bader charges", "method": {"name": "r²SCAN+rVV10, with Bader's analysis of the density", "program": "our DFT code", "known_error": "In our tests on over 100 crystals, our DFT code's and VASP's mean charges of an element differed by 0.01 e in the median, and by about 0.3 e at most, in perchlorates, where our DFT code's match a calculation with all the electrons."}, "notes": ["A Bader charge is not an oxidation state: in a salt it's usually smaller, and in an alloy it also counts how the atoms share the space.", "Our own script averages the atoms' charges, and gives any maximum of the density on a bond between two like atoms of a non-metal or metalloid to those atoms.", "The remaining notes are on the crystal's structure and ground state.", "Without a U, the gap in r²SCAN+rVV10 of a compound with moments on an open d shell can be several times too narrow.", "r²SCAN+rVV10 can choose the wrong magnetic order, or give one to a crystal that really has none."], "structure": {"origin_choice": 2, "cell": {"a": 6.042, "b": 13.548, "c": 23.691}, "sites": [["Rb", "16g", 0.125, 0.125, 0.4462], ["Mn", "8a", 0.125, 0.125, 0.125], ["Zr", "8b", 0.125, 0.125, 0.625], ["S", "32h", 0.1265, 0.2747, 0.3206]], "relaxed_in": "r²SCAN+rVV10", "starting_structure": "a calculated one from the Alexandria database"}, "values": {"mean_charges_e": {"Rb": 0.84, "Mn": 1.14, "Zr": 1.98, "S": -1.2}, "mean_basin_volumes_Å3": {"Rb": 30.4, "Mn": 14.1, "Zr": 14.7, "S": 38.2}}, "ground_state": {"method": "r²SCAN+rVV10", "program": "our DFT code", "energy_above_hull_meV_per_atom": 112, "magnetic_order": "antiferromagnetic"}, "run_times": {"this_property": ["Our DFT code, r²SCAN+rVV10 single point with Bader charges (32 atoms, 48 k-points, spin-polarised): 85 s on 16 vCPUs (Intel Xeon)."]}}